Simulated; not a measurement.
{"formula": "LaRhAl", "space_group": "Pnma", "property": "Bader charges", "method": {"name": "r²SCAN, with Bader's analysis of the density", "program": "our DFT code", "known_error": "In our tests on over 100 crystals, our DFT code's and VASP's mean charges of an element differed by 0.01 e in the median, and by about 0.3 e at most, in perchlorates, where our DFT code's match a calculation with all the electrons."}, "notes": ["Sites are numbered by element in the order of the structure's list, and are given only where an element's atoms differ by 0.05 e or more.", "A Bader charge is not an oxidation state: in a salt it's usually smaller, and in an alloy it also counts how the atoms share the space.", "Our own script averages the atoms' charges, and gives any maximum of the density on a bond between two like atoms of a non-metal or metalloid to those atoms.", "Electrons between the atoms, as in an electride, count as an atom's unless the density has a maximum there."], "values": {"mean_charges_e": {"La": 1.31, "Rh": -2.27, "Al": 0.96}, "charges_of_unlike_sites_e": {"Rh1": -2.74, "Rh2": -1.81, "Al1": 1.13, "Al2": 0.79}, "mean_basin_volumes_Å3": {"La": 21.7, "Rh": 28.6, "Al": 12.7}}, "structure": {"cell": {"a": 7.271, "b": 4.284, "c": 16.17}, "sites": [["La", "4c", 0.0168, 0.25, 0.2188], ["La", "4c", 0.1551, 0.25, 0.4395], ["Rh", "4c", 0.2111, 0.25, 0.0746], ["Rh", "4c", 0.2791, 0.25, 0.8221], ["Al", "4c", 0.0066, 0.25, 0.9411], ["Al", "4c", 0.157, 0.25, 0.6471]], "relaxed_in": "r²SCAN", "starting_structure": "a calculated one from the Materials Project"}, "ground_state": {"method": "r²SCAN", "program": "our DFT code", "energy_above_hull_meV_per_atom": 0, "magnetic_order": "none"}, "run_times": {"this_property": ["Our DFT code, r²SCAN single point with Bader charges (24 atoms, 180 k-points): 46 s on 16 vCPUs (Intel Xeon)."]}}